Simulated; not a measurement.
{"formula": "Au2AgGe", "space_group": "P4/mmm", "property": "plasma frequency and Fermi velocity", "method": {"name": "r²SCAN", "program": "The DFT code and BoltzTraP2 26.3.1", "known_error": "In our tests on 28 metals, its plasma frequencies missed the measured ones by 13% in the median and were mostly too high, most of all in the magnets Fe and FeSn, at 1.7 and 2.6 times the measured."}, "notes": ["BoltzTraP2 interpolated the bands from 252 irreducible k-points. The sums over the Fermi surface are at 300 K, without spin–orbit coupling. The plasma frequency is Drude's, unscreened. All electrons are taken to have one mean free path λ, which isn't calculated. Correlations that make electrons heavier are left out."], "structure": {"cell": {"a": 3.517, "c": 5.74}, "sites": [["Au", "2g", 0, 0, 0.251], ["Ag", "1c", 0.5, 0.5, 0], ["Ge", "1d", 0.5, 0.5, 0.5]], "relaxed_in": "r²SCAN", "starting_structure": "a calculated one from the Alexandria database"}, "values": {"plasma_frequency_eV": 6.74, "rms_fermi_velocity_1e5_m_per_s": 10.4, "resistivity_times_mean_free_path_1e-16_ohm_m2": 11.7, "lowest_plasma_frequency_eV": 6.54, "highest_plasma_frequency_eV": 7.11, "resistivity_times_mean_free_path_along_best_axis_1e-16_ohm_m2": 9.88, "resistivity_times_mean_free_path_along_worst_axis_1e-16_ohm_m2": 12.8}, "ground_state": {"method": "r²SCAN", "program": "dft", "energy_above_hull_meV_per_atom": 128, "magnetic_order": "none"}, "notes_on_the_results": {"notes": ["The plasma frequency is 6.54 eV in the ab plane and 7.11 along c, with a root mean square of 6.74. On their own k-mesh, these sums have 0.28 states per eV and atom at the Fermi level.", "The resistivity times λ is 12.8 × 10⁻¹⁶ Ω m² in the ab plane and 9.88 along c, with a harmonic mean of 11.7."]}, "run_times": {"this_property": ["r²SCAN single point with band energies, 3 runs (4 atoms, 640 k-points): from 10 s (bands at 108 k-points) to 11 s (bands at 320 k-points) on 4 vCPUs (Intel Xeon), summing to 31 s.", "BoltzTraP2, band interpolation and Boltzmann transport, 2 runs (4 atoms, 3 bands): 7 s (108 irreducible k-points) and 7 s (252 irreducible k-points) on 4 vCPUs (Intel Xeon).", "Together these used 3.0 vCPU-minutes."]}}